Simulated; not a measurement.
{"formula": "La5Ir2O12", "space_group": "C2/m", "property": "band gap", "method": {"name": "HSE06, without phonons or spin–orbit coupling", "program": "The DFT code (and the DFT code for the ground state's spin–orbit coupling)", "known_error": "In our one test on a magnet of a 4d or 5d metal HSE06's gap was about 2 eV wider than the measured one, and in 44 magnetic insulators of 3d metals it missed by 0.7 eV on average."}, "notes": ["Whether the gap is direct is judged in the zone of the magnetic cell, which is twice as large as the crystal's primitive cell and folds its bands.", "HSE06 with spin–orbit coupling isn't set up here for magnets.", "Spin–orbit coupling, which is left out, may change this gap.", "An atomic sphere holds only a third to three quarters of a 4d or 5d ion's spin.", "The remaining notes are on the crystal's structure and ground state.", "The ground state's two gaps alone don't show whether spin–orbit coupling has inverted the bands.", "The magnetic orders were compared without spin–orbit coupling, which is strong on Ir, and can change which is lowest.", "r²SCAN can choose the wrong magnetic order, or give one to a crystal that really has none."], "caution": "Some of these results are doubtful; see the notes after them.", "structure": {"cell": {"a": 12.89, "b": 6.2, "c": 7.67, "beta": 107.08}, "sites": [["La", "2a", 0, 0, 0], ["La", "4i", 0.3055, 0, 0.6646], ["La", "4i", 0.3069, 0, 0.1424], ["Ir", "4h", 0, 0.2464, 0.5], ["O", "4i", -0.0002, 0, 0.3353], ["O", "4i", 0.4989, 0, 0.6676], ["O", "8j", 0.1537, 0.2476, 0.0776], ["O", "8j", 0.159, 0.2627, 0.5792]], "relaxed_in": "r²SCAN", "starting_structure": "a calculated one from the Alexandria database"}, "values": {"band_gap_eV": 0.8, "gap_type": "indirect", "least_direct_gap_eV": 0.83, "band_gap_with_spin_orbit_eV": null, "sizes_of_the_largest_moments_within_atomic_spheres_μB": {"Ir": 0.68, "O": 0.12}}, "ground_state": {"method": "r²SCAN", "program": "The DFT code, and the DFT code for spin–orbit coupling, in r²SCAN's locally collinear form", "energy_above_hull_meV_per_atom": 0, "band_gap_eV": 0.31, "band_gap_with_spin_orbit_eV": 0.36, "magnetic_order": "antiferromagnetic"}, "notes_on_the_results": {"notes": ["HSE06 can hold up moments and open a false gap in a compound of a 4d or 5d metal that is really a metal, as many ruthenates and molybdates are.", "The remaining notes are on the crystal's structure and ground state.", "The two runs' gaps are 0.36 eV with the coupling and 0.32 eV without it. The gap with the coupling is given as it stands, so its difference from the ground state's own gap includes the change of PAW data.", "With spin–orbit coupling, Ir's spin density can point many ways within each atom, and r²SCAN has no unique form for that. The run with it takes the locally collinear form, which follows the spin's direction at each point. The gap and Ir's spin can depend strongly on that choice, and on the code. The projected form, which is the DFT code's default and takes only the spin along one axis, tends to give narrower gaps, and the multicollinear form wider ones. None is known to be the most accurate."]}, "run_times": {"this_property": ["HSE06 single point with band energies (38 atoms, 12 k-points, bands at 1 k-point, spin-polarised): 60 s on 32 vCPUs (AMD EPYC).", "PBEsol+U single point, 5 runs (38 atoms, 6 k-points, spin-polarised): 11 to 91 s each on 4 vCPUs (AMD EPYC), summing to 4.0 min.", "PBEsol+U search for the lowest filling of the orbitals (38 atoms, 6 k-points, spin-polarised, light settings): 6.1 min on 4 vCPUs (AMD EPYC).", "HSE06 single point with band energies (38 atoms, 12 k-points, bands at 1 k-point, spin-polarised): 8.0 min on 32 vCPUs (Intel Xeon).", "Together these used 5.5 vCPU-hours."]}}